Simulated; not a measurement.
{"series": "In adatoms at steps of Rh", "what_changes": "the step", "about": "These values are gathered from the members' own records, and the series may have further members that aren't given here. A pair of members is compared in the methods that have both. The methods disagree on it if two put it in opposite orders, each by more than any stated margin, and it's otherwise too close to tell if one is within that margin. Signs are counted likewise. A percentage is null where the mean size is within the margin. Agreement between methods doesn't show that they're right.", "quantities": [{"quantity": "barrier for hopping along the step's foot, in eV", "methods_and_checks": ["Plane-wave PAW in the DFT code. Sites and paths were searched on a learned potential that was corrected to each member's first method, and were converged in every semilocal one, while any hybrid's values are single points. The steps lie only four to six rows apart, and wider terraces weren't tried. That, the slab's thinness and its k-mesh can each move a small value by a large part of itself. A barrier for hopping is the highest saddle on the lowest route that was found from the adatom's lowest site to a copy of it, less that site's energy. Against 5 measured barriers along steps, r²SCAN+rVV10's median error is 35% (0.27 eV), and against 10 measured Ehrlich–Schwoebel barriers it is 0.15 eV (120% of their mean size), with 0.68 eV the worst. PBEsol's are 39% and 136%, and RPBE's 30% and 98%. Always guessing the median measured value would err by 18% and 0.05 eV (44%), so both miss our marks. It was noticed afterwards that one measured descent probably counts from a trap at the step's brink. Counted so, r²SCAN+rVV10's median error falls to 0.10 eV (85%), which still misses. Real steps have kinks, at which descent can be easier."], "members": [{"member": "a B step (with a triangular microfacet) of Rh(111)", "note": "Its own record lists a doubt.", "PBEsol": 0.364, "r²SCAN+rVV10": 0.339, "RPBE": 0.264}, {"member": "a close-packed step of Rh(100)", "note": "Its own record lists a doubt.", "PBEsol": 0.398, "r²SCAN+rVV10": 0.41, "RPBE": 0.317}, {"member": "an A step (with a square microfacet) of Rh(111)", "note": "Its own record lists a doubt.", "PBEsol": 0.381, "r²SCAN+rVV10": 0.371, "RPBE": 0.307}], "agreement": {"margin": 0.02, "all methods": {"on_each_member's_sign": {"agree": 3, "disagree": 0}, "on_each_pair's_order": {"agree": 1, "disagree": 0, "too_close_to_tell": 2}}, "r²SCAN+rVV10 against PBEsol": {"on_each_member's_sign": {"agree": 3, "disagree": 0}, "on_each_pair's_order": {"agree": 1, "disagree": 0, "too_close_to_tell": 2}, "mean_difference": -0.00767, "mean_absolute_difference_as_percent_of_the_mean_size": 4.1, "mean_absolute_difference_in_changes_between_members_as_percent_of_their_mean_size": 108.8}, "RPBE against PBEsol": {"on_each_member's_sign": {"agree": 3, "disagree": 0}, "on_each_pair's_order": {"agree": 1, "disagree": 0, "too_close_to_tell": 2}, "mean_difference": -0.085, "mean_absolute_difference_as_percent_of_the_mean_size": 22.3, "mean_absolute_difference_in_changes_between_members_as_percent_of_their_mean_size": 76.5}}}, {"quantity": "Ehrlich–Schwoebel barrier, by a hop, in eV", "methods_and_checks": ["Plane-wave PAW in the DFT code. Sites and paths were searched on a learned potential that was corrected to each member's first method, and were converged in every semilocal one, while any hybrid's values are single points. The steps lie only four to six rows apart, and wider terraces weren't tried. That, the slab's thinness and its k-mesh can each move a small value by a large part of itself. An Ehrlich–Schwoebel barrier is the descent's saddle less that of the terrace's hop. Against 5 measured barriers along steps, r²SCAN+rVV10's median error is 35% (0.27 eV), and against 10 measured Ehrlich–Schwoebel barriers it is 0.15 eV (120% of their mean size), with 0.68 eV the worst. PBEsol's are 39% and 136%, and RPBE's 30% and 98%. Always guessing the median measured value would err by 18% and 0.05 eV (44%), so both miss our marks. It was noticed afterwards that one measured descent probably counts from a trap at the step's brink. Counted so, r²SCAN+rVV10's median error falls to 0.10 eV (85%), which still misses. Real steps have kinks, at which descent can be easier."], "members": [{"member": "a B step (with a triangular microfacet) of Rh(111)", "note": "Its own record lists a doubt.", "PBEsol": 0.342, "r²SCAN+rVV10": 0.369, "RPBE": 0.272}, {"member": "a close-packed step of Rh(100)", "note": "Its own record lists a doubt.", "PBEsol": 0.315, "r²SCAN+rVV10": 0.35, "RPBE": 0.242}, {"member": "an A step (with a square microfacet) of Rh(111)", "note": "Its own record lists a doubt.", "PBEsol": 0.26, "r²SCAN+rVV10": 0.29, "RPBE": 0.19}], "agreement": {"margin": 0.02, "all methods": {"on_each_member's_sign": {"agree": 3, "disagree": 0}, "on_each_pair's_order": {"agree": 2, "disagree": 0, "too_close_to_tell": 1}}, "r²SCAN+rVV10 against PBEsol": {"on_each_member's_sign": {"agree": 3, "disagree": 0}, "on_each_pair's_order": {"agree": 2, "disagree": 0, "too_close_to_tell": 1}, "mean_difference": 0.0307, "mean_absolute_difference_as_percent_of_the_mean_size": 10.0, "mean_absolute_difference_in_changes_between_members_as_percent_of_their_mean_size": 9.8}, "RPBE against PBEsol": {"on_each_member's_sign": {"agree": 3, "disagree": 0}, "on_each_pair's_order": {"agree": 3, "disagree": 0}, "mean_difference": -0.071, "mean_absolute_difference_as_percent_of_the_mean_size": 23.2, "mean_absolute_difference_in_changes_between_members_as_percent_of_their_mean_size": 3.7}}}, {"quantity": "Ehrlich–Schwoebel barrier, by exchange, in eV", "methods_and_checks": ["Plane-wave PAW in the DFT code. Sites and paths were searched on a learned potential that was corrected to each member's first method, and were converged in every semilocal one, while any hybrid's values are single points. The steps lie only four to six rows apart, and wider terraces weren't tried. That, the slab's thinness and its k-mesh can each move a small value by a large part of itself. An Ehrlich–Schwoebel barrier is the descent's saddle less that of the terrace's hop. Against 5 measured barriers along steps, r²SCAN+rVV10's median error is 35% (0.27 eV), and against 10 measured Ehrlich–Schwoebel barriers it is 0.15 eV (120% of their mean size), with 0.68 eV the worst. PBEsol's are 39% and 136%, and RPBE's 30% and 98%. Always guessing the median measured value would err by 18% and 0.05 eV (44%), so both miss our marks. It was noticed afterwards that one measured descent probably counts from a trap at the step's brink. Counted so, r²SCAN+rVV10's median error falls to 0.10 eV (85%), which still misses. Real steps have kinks, at which descent can be easier."], "members": [{"member": "a B step (with a triangular microfacet) of Rh(111)", "note": "Its own record lists a doubt.", "PBEsol": 0.684, "r²SCAN+rVV10": 0.602, "RPBE": 0.679}, {"member": "an A step (with a square microfacet) of Rh(111)", "note": "Its own record lists a doubt.", "PBEsol": 0.824, "r²SCAN+rVV10": 0.797, "RPBE": 0.787}], "agreement": {"margin": 0.02, "all methods": {"on_each_member's_sign": {"agree": 2, "disagree": 0}, "on_each_pair's_order": {"agree": 1, "disagree": 0}}, "r²SCAN+rVV10 against PBEsol": {"on_each_member's_sign": {"agree": 2, "disagree": 0}, "on_each_pair's_order": {"agree": 1, "disagree": 0}, "mean_difference": -0.0545, "mean_absolute_difference_as_percent_of_the_mean_size": 7.2, "mean_absolute_difference_in_changes_between_members_as_percent_of_their_mean_size": 39.3}, "RPBE against PBEsol": {"on_each_member's_sign": {"agree": 2, "disagree": 0}, "on_each_pair's_order": {"agree": 1, "disagree": 0}, "mean_difference": -0.021, "mean_absolute_difference_as_percent_of_the_mean_size": 2.8, "mean_absolute_difference_in_changes_between_members_as_percent_of_their_mean_size": 22.9}}}, {"quantity": "energy at the step's foot, from the terrace, in eV", "methods_and_checks": ["Plane-wave PAW in the DFT code. Sites and paths were searched on a learned potential that was corrected to each member's first method, and were converged in every semilocal one, while any hybrid's values are single points. The steps lie only four to six rows apart, and wider terraces weren't tried. That, the slab's thinness and its k-mesh can each move a small value by a large part of itself. It is negative where the step's foot binds the adatom more strongly than the terrace does. It wasn't checked against measurements."], "members": [{"member": "a B step (with a triangular microfacet) of Rh(111)", "note": "Its own record lists a doubt.", "PBEsol": -0.763, "r²SCAN+rVV10": -0.742, "RPBE": -0.524}, {"member": "a close-packed step of Rh(100)", "note": "Its own record lists a doubt.", "PBEsol": -0.423, "r²SCAN+rVV10": -0.446, "RPBE": -0.32}, {"member": "an A step (with a square microfacet) of Rh(111)", "note": "Its own record lists a doubt.", "PBEsol": -0.977, "r²SCAN+rVV10": -0.982, "RPBE": -0.725}], "agreement": {"margin": 0.02, "all methods": {"on_each_member's_sign": {"agree": 3, "disagree": 0}, "on_each_pair's_order": {"agree": 3, "disagree": 0}}, "r²SCAN+rVV10 against PBEsol": {"on_each_member's_sign": {"agree": 3, "disagree": 0}, "on_each_pair's_order": {"agree": 3, "disagree": 0}, "mean_difference": -0.00233, "mean_absolute_difference_as_percent_of_the_mean_size": 2.3, "mean_absolute_difference_in_changes_between_members_as_percent_of_their_mean_size": 7.9}, "RPBE against PBEsol": {"on_each_member's_sign": {"agree": 3, "disagree": 0}, "on_each_pair's_order": {"agree": 3, "disagree": 0}, "mean_difference": 0.198, "mean_absolute_difference_as_percent_of_the_mean_size": 27.5, "mean_absolute_difference_in_changes_between_members_as_percent_of_their_mean_size": 26.9}}}, {"quantity": "adsorption energy at the step's foot, in eV", "methods_and_checks": ["Plane-wave PAW in the DFT code. Sites and paths were searched on a learned potential that was corrected to each member's first method, and were converged in every semilocal one, while any hybrid's values are single points. The steps lie only four to six rows apart, and wider terraces weren't tried. That, the slab's thinness and its k-mesh can each move a small value by a large part of itself. An adsorption energy is from the clean slab and the free atom, and is negative where the atom binds. Against 26 measured adsorption energies of metal atoms, nearly all on metals, r²SCAN+rVV10's median error is 26% (0.53 eV; always guessing the measured median gives 15%), and it binds too strongly in 21. That misses our mark of 10%."], "members": [{"member": "a B step (with a triangular microfacet) of Rh(111)", "note": "Its own record lists a doubt.", "PBEsol": -4.496, "r²SCAN+rVV10": -4.512, "RPBE": -3.43}, {"member": "a close-packed step of Rh(100)", "note": "Its own record lists a doubt.", "PBEsol": -4.693, "r²SCAN+rVV10": -4.751, "RPBE": -3.629}, {"member": "an A step (with a square microfacet) of Rh(111)", "note": "Its own record lists a doubt.", "PBEsol": -4.716, "r²SCAN+rVV10": -4.75, "RPBE": -3.636}], "agreement": {"margin": 0.02, "all methods": {"on_each_member's_sign": {"agree": 3, "disagree": 0}, "on_each_pair's_order": {"agree": 2, "disagree": 0, "too_close_to_tell": 1}}, "r²SCAN+rVV10 against PBEsol": {"on_each_member's_sign": {"agree": 3, "disagree": 0}, "on_each_pair's_order": {"agree": 2, "disagree": 0, "too_close_to_tell": 1}, "mean_difference": -0.036, "mean_absolute_difference_as_percent_of_the_mean_size": 0.8, "mean_absolute_difference_in_changes_between_members_as_percent_of_their_mean_size": 19.1}, "RPBE against PBEsol": {"on_each_member's_sign": {"agree": 3, "disagree": 0}, "on_each_pair's_order": {"agree": 2, "disagree": 0, "too_close_to_tell": 1}, "mean_difference": 1.07, "mean_absolute_difference_as_percent_of_the_mean_size": 23.1, "mean_absolute_difference_in_changes_between_members_as_percent_of_their_mean_size": 7.3}}}]}